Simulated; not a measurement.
{"formula": "MgSnSiO5", "space_group": "C2/c", "property": "band gap under pressure", "method": {"name": "r²SCAN, from cells of slightly less and more volume with the shape and atoms relaxed, at 0 K", "program": "dft", "known_error": "In our tests of r²SCAN on nine mostly stiff crystals without moments, the gap's dE/d ln V was on average 1.0 eV from the measured one and its dE/dP 7 meV per GPa, though a soft crystal's error per GPa can be many times that."}, "notes": ["The slopes leave out spin–orbit coupling, which can change them.", "The remaining notes are on the crystal's structure and ground state.", "The gap in r²SCAN is typically 20 to 30% too narrow, by our tests."], "caution": "Some of these results are doubtful; see the notes after them.", "structure": {"cell": {"a": 6.547, "b": 8.45, "c": 7.184, "beta": 113.54}, "sites": [["Mg", "4e", 0, 0.3377, 0.25], ["Sn", "4a", 0, 0, 0], ["Si", "4e", 0, 0.6755, 0.25], ["O", "4e", 0, 0.1038, 0.25], ["O", "8f", 0.1272, 0.2118, 0.6455], ["O", "8f", 0.1662, 0.4491, 0.9145]], "relaxed_in": "r²SCAN", "starting_structure": "a calculated one from the Alexandria database"}, "values": {"gap_slope_with_pressure_meV_per_GPa": null, "gap_slope_with_log_volume_eV": null, "least_direct_gap_slope_with_log_volume_eV": null, "hydrostatic_bulk_modulus_GPa": 91.5}, "ground_state": {"method": "r²SCAN", "program": "dft", "energy_above_hull_meV_per_atom": 89, "band_gap_eV": 3.74, "band_gap_with_spin_orbit_eV": 3.74, "magnetic_order": "none"}, "notes_on_the_results": {"notes": ["With 2% less and more volume (steps of 0.02 in ln V), and the shape and atoms relaxed, the pressure changes by +2.22 and −1.45 GPa, which is a bulk modulus of 91.5 GPa. Each 1% of volume changes a by 0.83%, b by 0.01% and c by 0.34%, and the angles too.", "The r²SCAN gap changes by +72 meV when squeezed and by −41 meV when stretched. Those make no single slope. The squeezed side alone gives a dE/d ln V of −3.58 eV and the stretched side −2.04, and neither counts as a result.", "The least direct gap changes by +72 meV when squeezed and by −41 meV when stretched. Those make no single slope. The squeezed side alone gives a dE/d ln V of −3.58 eV and the stretched side −2.04, and neither counts as a result.", "A small strain leads to a lower energy, so the structure may be unstable, and these results are for it with its symmetry kept."]}, "run_times": {"this_property": ["r²SCAN relaxation in a fixed cell, 9 runs (16 atoms, 245 k-points): from 11 s (1 step) to 28 s (6 steps) on 16 vCPUs, summing to 2.8 min.", "r²SCAN single point with band energies, 3 runs (16 atoms, 48 k-points): from 8 s (bands at 51 k-points) to 8 s (bands at 52 k-points) on 4 vCPUs (AMD EPYC), summing to 24 s.", "Together these used 46 vCPU-minutes."]}}